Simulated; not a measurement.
{"formula": "Li10AuN3", "space_group": "P-6m2", "property": "Bader charges", "method": {"name": "r²SCAN, with Bader's analysis of the density", "program": "our DFT code", "known_error": "In our tests on over 100 crystals, our DFT code's and VASP's mean charges of an element differed by 0.01 e in the median, and by about 0.3 e at most, in perchlorates, where our DFT code's match a calculation with all the electrons."}, "notes": ["A Bader charge is not an oxidation state: in a salt it's usually smaller, and in an alloy it also counts how the atoms share the space.", "Our own script averages the atoms' charges, and gives any maximum of the density on a bond between two like atoms of a non-metal or metalloid to those atoms.", "The values leave out spin–orbit coupling.", "The remaining notes are on the crystal's structure and ground state.", "With spin–orbit coupling a gap in r²SCAN is usually too narrow, so it needn't be nearer the real one than the gap without."], "caution": "The crystal's structure or ground state is in some doubt; see the notes after the results.", "structure": {"cell": {"a": 7.305, "c": 3.822}, "sites": [["Li", "1a", 0, 0, 0], ["Li", "3j", 0.1667, 0.8333, 0], ["Li", "3j", 0.5519, 0.4481, 0], ["Li", "3k", 0.8411, 0.1589, 0.5], ["Au", "1d", "1/3", "2/3", 0.5], ["N", "3j", 0.8422, 0.1578, 0]], "relaxed_in": "r²SCAN", "starting_structure": "a calculated one, made by putting other elements into a structure from the Materials Project or the Crystallography Open Database and relaxing it with the learned potential PET-OMat"}, "values": {"mean_charges_e": {"Li": 0.85, "Au": -1.22, "N": -2.44}, "mean_basin_volumes_Å3": {"Li": 3.6, "Au": 46.1, "N": 31.4}}, "ground_state": {"method": "r²SCAN", "program": "our DFT code", "energy_above_hull_meV_per_atom": 8, "magnetic_order": "none"}, "notes_on_the_results": {"notes": ["The remaining notes are on the crystal's structure and ground state.", "In r²SCAN, a gap as narrow as this crystal's is often half the real one, or less."]}, "run_times": {"this_property": ["Our DFT code, r²SCAN single point with Bader charges (14 atoms, 250 k-points): 16 s on 4 vCPUs (Intel Xeon)."]}}